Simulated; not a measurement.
{"formula": "MnSO4·H2O", "space_group": "C2/c", "property": "lattice thermal conductivity", "of": {"temperature_K": 600}, "method": {"name": "the phonons' Boltzmann equation with three-phonon, four-phonon and isotope scattering but none by spins, and wave-like tunnelling between branches, on forces from r²SCAN+U", "program": "The DFT code, phono3py 4.13 and FourPhonon 1.3, with our own scripts for the force constants", "known_error": "In our tests near 300 K, some in PBEsol, crystals that were too anharmonic for this method or had imaginary modes came out at 0.3 to 4 times the measured value."}, "notes": ["The forces are those of the antiferromagnetic state that was calculated, at 0 K. Heat that the spins carry is left out, and so is their scattering of phonons. That scattering would lower the lattice's part, above all where the spins are disordered. In our test at 300 K, MnF₂, MnO and MnTe, and NiO and Fe₂O₃ with a U, came out at 0.7 to 1.4 times their measured conductivities, but Cr₂O₃ at 3.4 times.", "An element's sites are numbered in the order in which the structure lists them.", "Wavevectors q are in the reciprocal axes of the conventional cell.", "The remaining notes are on the crystal's structure and ground state.", "In our tests on oxides of divalent Mn or Ni, the gap in r²SCAN with a U was mostly too narrow, by up to 1.8 eV.", "r²SCAN+U can choose the wrong magnetic order, or give one to a crystal that really has none."], "caution": "Some of these results are doubtful; see the notes after them.", "structure": {"cell": {"a": 6.924, "b": 7.915, "c": 7.806, "beta": 115.56}, "sites": [["Mn", "4c", 0.25, 0.25, 0], ["H", "8f", 0.09, 0.0341, 0.7111], ["S", "4e", 0, 0.4107, 0.25], ["O", "4e", 0, 0.8935, 0.25], ["O", "8f", 0.0186, 0.3047, 0.1032], ["O", "8f", 0.193, 0.4791, 0.8365]], "relaxed_in": "r²SCAN+U (U = 1.7 eV on Mn)", "starting_structure": "a measured one from the Crystallography Open Database"}, "values": {"conductivity_W_per_m_K": null}, "ground_state": {"method": "r²SCAN+U", "program": "dft", "energy_above_hull_meV_per_atom": 0, "magnetic_order": "antiferromagnetic"}, "notes_on_the_results": {"notes": ["The conductivity isn't settled, since the calculation gives its phonons a mean width of 31.0% of their frequencies, counting none as over 100%, which is too wide for the method, whose limit is 8%. That width may be the method's error, since the crystal has stiff bonds, with phonons up to 3431 cm⁻¹, and where such bonds swing, as in a molecular ion, this method can overstate four-phonon scattering. Without four-phonon scattering, whose calculated rates are unsure once they are so high, the mean width would be 4.9%. The fitted force constants give no imaginary phonon.", "The solution itself came to 1.62 W/(m K), as a mean over directions. That and the figures below may be far off, and count as no values. In our tests, crystals that were too anharmonic mostly came out at 0.4 to 0.9 times their measured conductivities, but CuI at 4 times. The force constants were fitted to the forces in 40 randomly displaced supercells, with Born charges found by perturbation theory with PBEsol+U, on the crystal as relaxed in that, with a U of 3.9 eV on Mn.", "By direction, the solution came to 2.27 W/(m K) along a, 1.45 along b and 1.71 along c, and its principal values are 0.98, 1.45 and 2.44. The lowest lies 20° from the normal to a and b.", "The heat capacity is 3.01 MJ/(m³ K). In displacements as large as classical thermal motion's, the cubic forces are 21% of the harmonic ones. The strongest bonds set that figure, which says little of a loosely held atom. Over all the modes, most of which carry little heat, the phonons' widths are on average 31.0% of their frequencies, and would be 4.9% without four-phonon scattering. Four-phonon collisions make 60% of the scattering of those that carry the heat.", "Half of the heat is carried by phonons below 61 cm⁻¹, and nine tenths below 314, in a spectrum that reaches 3431 and whose widest gap runs from 1581 to 3331. Half is carried by free paths of over 0.94 nm, in modes that hold 1.4% of the heat capacity. Half is carried by phonons that are faster than 2.3 km/s, and half by those that live longer than 0.44 ps. These medians follow whichever modes still carry the heat, so more scattering can raise them. Those figures are of the mean over directions. In the worst one, half of the heat is carried by modes that hold 0.42% of the heat capacity, and the carriers' velocities have a median component that way of 1.5 km/s, and their lifetimes a median of 1.0 ps. In the best, those are 1.5%, 1.9 km/s and 0.26 ps.", "By frequency, in steps of 100 cm⁻¹ from zero, the shares of the heat are 60, 16, 12, 2, 1, 1, 2, 0 and 0%, with 5% above 900. By branch, counted from the lowest at each wavevector, the first 6 carry 25, 26, 6, 3, 2 and 2%, and the other 48 together 38%.", "These are the 8 modes with the largest shares of the heat on this mesh of 350 wavevectors, each with its number of equivalent wavevectors, its frequency, speed and lifetime, and their joint share: branch 2 at q = (1/7, 0, 0), ×2, 26 cm⁻¹, 3.2 km/s, 6.4 ps, 4.4%; branch 1 at q = (1/7, 0, −1/5), ×2, 23 cm⁻¹, 3.1 km/s, 3.4 ps, 2.7%; branch 2 at q = (1/7, 0, −1/5), ×2, 24 cm⁻¹, 2.6 km/s, 4.7 ps, 2.6%; branch 2 at q = (0, 0, 1/5), ×2, 29 cm⁻¹, 3.2 km/s, 2.6 ps, 2.1%; branch 1 at q = (1/7, 0, 0), ×2, 20 cm⁻¹, 2.8 km/s, 3.9 ps, 2.0%; branch 2 at q = (1/7, 1/5, −1/5), ×4, 32 cm⁻¹, 2.3 km/s, 2.8 ps, 2.0%; branch 3 at q = (0, 0, 1/5), ×2, 41 cm⁻¹, 4.3 km/s, 1.3 ps, 1.9%; branch 1 at q = (1/7, 1/5, −1/5), ×4, 29 cm⁻¹, 2.4 km/s, 2.4 ps, 1.9%. The modes nearest Γ also stand for the longer waves that the mesh misses, so their shares, and those of the lowest frequencies, depend on the mesh. The four-phonon rates are sampled at random, so the lifetime and share of a mode that is scattered mostly that way can be far off.", "It would be 63% higher without four-phonon scattering, the same with one isotope of each element, and the same by relaxation times, which treat every collision as resisting the flow. Tunnelling between modes gives 82% of it, or 1.3 W/(m K), which is left out of the shares of the heat above. Our own correction for the longest sound waves, which phono3py's mesh samples poorly, gives 2% of the conductivity. In grains of 100 nm, whose walls scatter every phonon, it is 1.61 W/(m K), or 99% as much. That includes 1.3 W/(m K) of tunnelling, which was calculated again with the walls' scattering added to the modes' widths. Of the heat in those grains, tunnelling aside, half is carried below 65 cm⁻¹ and nine tenths below 317, and the lowest three branches carry 55%. With tunnelling, the conductivity within such a grain is 2.26 W/(m K) along a, 1.45 along b and 1.70 along c. Tunnelling isn't calculated again for the mean values without four-phonon scattering and with one isotope of each element, but is held at 1.3 W/(m K).", "By the fitted force constants, the lowest optical mode at Γ is 51 cm⁻¹, with 90% of its kinetic energy on O (67% on O2 and 19% on O3); and the lowest mode of the waves that double the cell, at q = (0, 0, 1/2), is 45 cm⁻¹, with 62% of its kinetic energy on O (41% on O2 and 18% on O3), 19% on S and 18% on Mn. A mode can be low because its atoms are heavy, so these shares needn't show which atom is held most loosely.", "At 600 K its phonons are strongly damped. Heat then also shifts their frequencies, which is left out, and can change the value by a third or more. The widths and the four-phonon share may be too high, and the conductivity too low, since the crystal has stiff bonds, with phonons up to 3431 cm⁻¹, and where such bonds swing, as in a molecular ion, this method can overstate four-phonon scattering. Hydrogen's zero-point motion is large, and its effect on the force constants is left out. In our test, r²SCAN gave LiH 1.5 times its measured conductivity, and NaH 3 times a pressed pellet's.", "A separate calculation of its harmonic spectrum, by frozen waves, found no imaginary mode at its own wavevectors."]}, "run_times": {"this_property": ["Drawing of randomly displaced supercells: 2 s on 4 vCPUs (AMD EPYC).", "r²SCAN+U single point, 44 runs (spin-polarised): from 17 s (108 atoms, 4 k-points) to 1.8 min (180 atoms, 2×2×2 k-mesh) on 16 vCPUs, summing to 29 min.", "PBEsol+U single point (36 atoms, 24 k-points, spin-polarised): 19 s on 4 vCPUs (AMD EPYC).", "PBEsol+U single point (36 atoms, 120 k-points, spin-polarised): 19 s on 16 vCPUs (AMD EPYC).", "PBEsol+U relaxation (36 atoms, 24 k-points, spin-polarised, 7 steps): 17 s on 16 vCPUs (AMD EPYC).", "PBEsol+U single point with band energies, 2 runs (36 atoms, 120 k-points, spin-polarised): 21 s (bands at 20 k-points) and 40 s (bands at 71 k-points) on 16 vCPUs (AMD EPYC).", "PBEsol+U DFPT permittivity and Born charges with their ground state (36 atoms, 24 k-points, further k-points of its own for the field's response, spin-polarised): 41 s on 16 vCPUs (AMD EPYC).", "phono3py and FourPhonon, phonon Boltzmann transport with three-phonon scattering and randomly sampled four-phonon processes, after a fit of force constants to given forces (18 atoms, 350 three-phonon q-points): 7.1 min on 16 vCPUs (AMD EPYC).", "Together these used 10 vCPU-hours."]}}